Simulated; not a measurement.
{"formula": "SrCaGaSn", "space_group": "Amm2", "property": "relaxed structure and formation energy", "method": {"name": "r²SCAN", "program": "dft", "known_error": "On alloys and other crystals with few anions or none in our tests, it missed measured formation enthalpies by 0.05 eV per atom and volumes by 1.5% on average. Its competing phases and elements may have used any of our builds. Put on one zero, their energies agreed within 0.13 meV per atom in nine of ten, but about one magnetic run in fifty ended in another state."}, "notes": ["A learned potential took the relaxation's first steps, and DFT finished it. No distortion of lower symmetry was looked for, except any that an order of spins or orbitals brings, so the crystal may be unstable against one.", "The values with spin–orbit coupling rest on a further run, with no atom moved. All the others leave it out.", "The hull is built from a list of measured and predicted phases of these elements, in the same method. Most of those were relaxed by a learned potential and then loosely by DFT, which in a few left the potential's cell as it was.", "The states at the Fermi level are averaged over about 0.1 eV.", "The formation energy is relative to fcc Sr (ferromagnetic in r²SCAN, unlike the real metal; the moments lower that metal by about 8 meV per Sr atom), fcc Ca, α-Ga and grey Sn.", "Our list of phases has no other structure of this formula, so none was compared.", "r²SCAN puts grey tin, the reference for Sn, about 0.1 eV per atom too far below white tin, the metal (against the real difference in Mehl et al., arXiv:2010.07168). So a metal's formation energy can be about 0.1 eV too high for each Sn atom, as our fit to measured intermetallics also finds, with a wide scatter. That changes its energy above the hull only where elemental Sn is a competing phase."], "structure": {"cell": {"a": 4.409, "b": 4.711, "c": 11.832}, "sites": [["Sr", "2a", 0, 0, 0], ["Ca", "2b", 0.5, 0, 0.2773], ["Ga", "2b", 0.5, 0, 0.5703], ["Sn", "2a", 0, 0, 0.7139]], "relaxed_in": "r²SCAN", "before_relaxation": {"source": "a calculated one from the Alexandria database", "space_group": "Amm2", "cell": {"a": 4.442, "b": 4.717, "c": 11.871}, "sites": [["Sr", "2a", 0, 0, 0], ["Ca", "2b", 0.5, 0, 0.2779], ["Ga", "2b", 0.5, 0, 0.5686], ["Sn", "2a", 0, 0, 0.7149]]}}, "values": {"formation_energy_eV_per_atom": -0.671, "energy_above_hull_meV_per_atom": 57, "cohesive_energy_eV_per_atom": 3.17, "band_gap_eV": 0.0, "states_at_fermi_level_per_eV_per_atom": 0.29, "unenhanced_sommerfeld_coefficient_mJ_per_K2_per_mol_of_atoms": 0.67, "density_g_per_cm3": 4.27, "volume_Å3_per_atom": 30.72, "magnetic_order": "none", "formation_energy_with_spin_orbit_eV_per_atom": -0.672, "band_gap_with_spin_orbit_eV": 0.0, "states_at_fermi_level_with_spin_orbit_per_eV_per_atom": 0.29, "dimensions_of_bonding": 3, "is_polar": true, "nearest_neighbours_Å": {"Ga–Sn": 2.78, "Ca–Sn": 3.31, "Sr–Ga": 3.33}, "neighbours": {"Sr": "4 Ga at 3.33 Å, 3 Sn (1 at 3.39 and 2 at 3.46 Å) and 6 Ca (2 at 3.95 and 4 at 4.17 Å)", "Ca": "4 Sn at 3.31 Å, 3 Ga (2 at 3.40 and 1 at 3.47 Å) and 6 Sr (2 at 3.95 and 4 at 4.17 Å)", "Ga": "2 Sn at 2.78 Å (105° apart), 4 Sr at 3.33 Å and 3 Ca (2 at 3.40 and 1 at 3.47 Å)", "Sn": "2 Ga at 2.78 Å (105° apart), 4 Ca at 3.31 Å and 3 Sr (1 at 3.39 and 2 at 3.46 Å)"}, "lowest_mixture_of_other_formulas": [{"formula": "CaGa2", "space_group": "P6_3/mmc", "share_of_atoms": 0.375, "formation_energy_eV_per_atom": -0.601, "structure_is_from": "the Materials Project"}, {"formula": "SrCaSn", "space_group": "Pnma", "share_of_atoms": 0.375, "formation_energy_eV_per_atom": -0.808, "structure_is_from": "the Materials Project"}, {"formula": "SrSn", "space_group": "Cmcm", "share_of_atoms": 0.25, "formation_energy_eV_per_atom": -0.795, "structure_is_from": "the Materials Project"}], "energy_above_that_mixture_meV_per_atom": 57}, "notes_on_the_results": {"notes": ["No moments survive from a start with parallel spins."]}, "run_times": {"relaxation_and_ground_state": ["The learned potential PET-MAD, first guess at the structure, which DFT may not use (4 atoms): 7 s on 4 vCPUs (AMD EPYC).", "r²SCAN single point, 3 runs (4 atoms): from 7 s (256 k-points, light settings) to 12 s (256 k-points, spin-polarised, light settings) on 4 vCPUs (AMD EPYC), summing to 31 s.", "r²SCAN relaxation (4 atoms, 336 k-points, 5 steps): 20 s on 4 vCPUs (AMD EPYC).", "r²SCAN relaxation (4 atoms, 1,760 k-points, 4 steps): 21 s on 16 vCPUs (AMD EPYC).", "r²SCAN single point with band energies (4 atoms, 420 k-points, bands at 268 k-points): 23 s on 4 vCPUs (AMD EPYC).", "r²SCAN single point with density of states (4 atoms, 1,296 k-points): 32 s on 4 vCPUs (AMD EPYC).", "r²SCAN+SOC single point with density of states (4 atoms, 1,296 k-points): 35 s on 16 vCPUs (AMD EPYC).", "Together these used 22 vCPU-minutes."]}}